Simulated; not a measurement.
{"formula": "Na2MnNpTe4", "space_group": "P2/m", "property": "relaxed structure and formation energy", "method": {"name": "r²SCAN+rVV10", "program": "dft", "known_error": "On compounds of Pa to Cm in our tests, with or without rVV10, it missed over 50 measured formation enthalpies by 0.07 to 0.08 eV per atom and 147 volumes by 2.2% on average."}, "notes": ["A learned potential took the relaxation's first steps, and DFT finished it. No distortion of lower symmetry was looked for, except any that an order of spins or orbitals brings, so the crystal may be unstable against one.", "The values with spin–orbit coupling rest on a further run, with no atom moved and the spins started along c. All the others leave it out. With Pa to Cm we haven't tested the coupling's effect on the formation energy against measurement, and it can differ much between functionals and between programs.", "The hull is built from a list of measured and predicted phases of these elements, in the same method. Most of those were relaxed by a learned potential and then loosely by DFT, which in a few left the potential's cell as it was.", "In our tests the cohesive energies of 22 transition metals missed by 0.4 eV per atom on average, and a compound carries its elements' errors in proportion.", "In our tests the cohesive energies of Th to Cm missed by up to 1 eV per atom.", "The states at the Fermi level are averaged over about 0.1 eV.", "A label such as Na1 counts that element's sites, in the structure's order.", "The formation energy is relative to bcc Na, antiferromagnetic δ-Mn (lower in r²SCAN+rVV10 than its usual form), α-Np and trigonal Te.", "Our list of phases has no other structure of this formula, so none was compared.", "A partly filled 5f shell has several states in r²SCAN, and a calculation can end in one that is up to 0.1 eV per atom above the lowest, with another gap and another ranking of the magnetic orders. In our tests, r²SCAN's volumes for metals with moments on uranium, plutonium or americium ran from 6% too small to 15% too large.", "The moments on neptunium are the spins alone, without the orbital moment, which opposes the spin and is usually as large or larger. The real moments on neptunium, and their order, may be quite different, and in many such metals they vanish.", "Neptunium has no stable isotope, so this crystal is radioactive.", "DFT can miss strong correlation in the 5f bands of neptunium, so the real states at the Fermi level may be quite different.", "r²SCAN+rVV10 can give a metal moments that are too large, or that the real one lacks, and can choose the wrong order."], "caution": "Some of these results are doubtful; see the notes after them.", "structure": {"cell": {"a": 7.586, "b": 4.271, "c": 7.822, "beta": 108.93}, "sites": [["Na", "1a", 0, 0, 0], ["Na", "1e", 0.5, 0.5, 0], ["Mn", "1f", 0, 0.5, 0.5], ["Np", "1g", 0.5, 0, 0.5], ["Te", "2m", 0.2166, 0, 0.7119], ["Te", "2n", 0.2486, 0.5, 0.2592]], "relaxed_in": "r²SCAN+rVV10", "before_relaxation": {"source": "a calculated one from the Alexandria database", "space_group": "P2/m", "cell": {"a": 7.501, "b": 4.322, "c": 7.899, "beta": 108.59}, "sites": [["Na", "1a", 0, 0, 0], ["Na", "1e", 0.5, 0.5, 0], ["Mn", "1f", 0, 0.5, 0.5], ["Np", "1g", 0.5, 0, 0.5], ["Te", "2m", 0.2208, 0, 0.7108], ["Te", "2n", 0.2481, 0.5, 0.2688]]}}, "values": {"formation_energy_eV_per_atom": -0.994, "energy_above_hull_meV_per_atom": 47, "cohesive_energy_eV_per_atom": 3.58, "band_gap_eV": 0.0, "states_at_fermi_level_per_eV_per_atom": 0.35, "unenhanced_sommerfeld_coefficient_mJ_per_K2_per_mol_of_atoms": 0.84, "density_g_per_cm3": 5.88, "volume_Å3_per_atom": 29.97, "magnetic_order": "ferromagnetic", "kind_of_order_is_decided_in_this_method": true, "net_moment_μB_per_formula_unit": 8.0, "formation_energy_with_spin_orbit_eV_per_atom": -0.978, "band_gap_with_spin_orbit_eV": 0.0, "states_at_fermi_level_with_spin_orbit_per_eV_per_atom": 0.34, "dimensions_of_bonding": 3, "is_polar": false, "nearest_neighbours_Å": {"Mn–Te": 2.87, "Np–Te": 3.07, "Na–Te": 3.12}, "neighbours": {"Na1": "6 Te (4 at 3.12 and 2 at 3.19 Å) [NaTe₆ octahedron, angles 83 to 97°]", "Na2": "6 Te (2 at 3.20 and 4 at 3.33 Å) [NaTe₆ octahedron, angles 80 to 100°]", "Mn": "6 Te (4 at 2.87 and 2 at 3.07 Å) [MnTe₆ octahedron, angles 84 to 96°]", "Np": "6 Te (4 at 3.07 and 2 at 3.11 Å) [NpTe₆ octahedron, angles 86 to 94°]", "Te1": "2 Mn at 2.87 Å, 1 Np at 3.11 Å and 3 Na (1 at 3.19 and 2 at 3.33 Å)", "Te2": "1 Mn at 3.07 Å, 2 Np at 3.07 Å and 3 Na (2 at 3.12 and 1 at 3.20 Å)"}, "lowest_mixture_of_other_formulas": [{"formula": "Na2MnTe2", "space_group": "Ibam", "share_of_atoms": 0.417, "formation_energy_eV_per_atom": -0.93, "structure_is_by_analogy": true}, {"formula": "NaNpTe2", "space_group": "R-3m", "share_of_atoms": 0.333, "formation_energy_eV_per_atom": -1.338, "structure_is_from": "Alexandria"}, {"formula": "NpTe3", "space_group": "Cmcm", "share_of_atoms": 0.167, "formation_energy_eV_per_atom": -0.961, "structure_is_from": "the Materials Project"}, {"formula": "MnTe", "space_group": "P4/nmm", "share_of_atoms": 0.083, "formation_energy_eV_per_atom": -0.568, "structure_is_from": "our own calculations"}], "energy_above_that_mixture_meV_per_atom": 47}, "notes_on_the_results": {"notes": ["Through its 6 Te, Na1 shares edges with 6 Na, 4 Mn and 2 Np, and corners with 6 Np. Through its 6 Te, Na2 shares edges with 6 Na, 2 Mn and 4 Np, and corners with 6 Mn. Through its 6 Te, Mn shares edges with 6 Na, 2 Mn and 4 Np, and corners with 6 Na. Through its 6 Te, Np shares edges with 6 Na, 4 Mn and 2 Np, and corners with 6 Na.", "The MnTe in the mixture lies 12 meV per atom below its usual form, which is in space group P6_3/mmc (COD 1537607).", "The gap depends on the magnetic order: on the k-points of the final runs in r²SCAN+rVV10, an order with opposed spins at +9.8 meV per Mn or Np atom has a gap of about 0.3 eV, where the given order has none."]}, "run_times": {"relaxation_and_ground_state": ["The learned potential PET-OMat, first guess at the structure, which DFT may not use (8 atoms): 6 s on 4 vCPUs (AMD EPYC).", "r²SCAN+rVV10 single point (8 atoms, 36 k-points, spin-polarised): 3.6 min on 4 vCPUs (Intel Xeon).", "r²SCAN+rVV10 single point, 13 runs (spin-polarised): from 18 s (8 atoms, 140 k-points, light settings) to 12 min (32 atoms, 32 k-points, light settings) on 16 vCPUs, summing to 32 min.", "r²SCAN+rVV10 single point, 3 runs (16 atoms, spin-polarised): from 13 min (192 k-points) to 20 min (210 k-points) on 32 vCPUs (Intel Xeon), summing to 48 min.", "r²SCAN+rVV10 relaxation, 4 runs (spin-polarised): from 4.6 min (8 atoms, 168 k-points, 12 steps) to 34 min (16 atoms, 90 k-points, 21 steps) on 16 vCPUs, summing to 67 min.", "r²SCAN+rVV10 relaxation, 2 runs (16 atoms, spin-polarised): 41 min (224 k-points, 5 steps) and 57 min (210 k-points, 7 steps) on 32 vCPUs (Intel Xeon).", "r²SCAN+rVV10 single point, with its SCF unconverged (16 atoms, 224 k-points, spin-polarised): 8.8 min on 16 vCPUs (Intel Xeon).", "r²SCAN+rVV10 relaxation, with its SCF unconverged (16 atoms, 224 k-points, spin-polarised): 9.3 min on 16 vCPUs (Intel Xeon).", "r²SCAN+rVV10 single point with band energies, 3 runs (8 atoms, 448 k-points, spin-polarised): from 2.6 min (bands at 11 k-points) to 4.3 min (bands at 281 k-points) on 16 vCPUs (Intel Xeon), summing to 9.9 min.", "r²SCAN+rVV10 single point with density of states (8 atoms, 80 k-points, 640-point k-mesh for the density of states, spin-polarised): 66 s on 16 vCPUs (Intel Xeon).", "r²SCAN+rVV10+SOC single point with density of states (8 atoms, 80 k-points, 640-point k-mesh for the density of states): 6.0 min on 16 vCPUs (Intel Xeon).", "Together these used 114 vCPU-hours."]}}